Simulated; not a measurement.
{"material": "amorphous Hf₅₀Si₂₃Lu₁₄Al₁₃ oxide", "nominal_atomic_percent": {"Al": 4.54, "Hf": 17.45, "Lu": 4.89, "O": 65.1, "Si": 8.03}, "how_its_cells_were_made": "The learned potential PET-MAD-S 1.6 cooled 6 melts of about 100 atoms (starting temperature 4300 to 4400 K) at 94 to 97 K/ps, with its pressure corrected to DFT's, to 45% of their starting temperature, and then to 300 K in a few ps. VASP, in r²SCAN+rVV10 without spin, then relaxed each glass's atoms and volume at 0 K. Springs kept the hot anions from pairing. So fast a quench leaves more disorder than a real glass has, and the composition may really crystallise or unmix.", "cell": "Number 6 of 6. One cell's values scatter about the glass's.", "atoms_in_the_cell": {"Al": 4, "Hf": 18, "Lu": 4, "O": 64, "Si": 8}, "structure": {"method": "A learned potential's quench, last relaxed in r²SCAN+rVV10 by our DFT code.", "cubic_cell_side_angstrom": 10.721, "positions_angstrom": {"Al": [[5.15, 2.16, 0.58], [4.22, 5.41, 1.89], [0.32, 0.08, 10.33], [9.63, 10.15, 6.44]], "Hf": [[5.38, 0.86, 4.55], [0.75, 5.48, 2.18], [7.19, 6.52, 6.48], [7.73, 7.78, 9.62], [9.18, 4.16, 10.27], [2.03, 3.2, 0.63], [8.09, 9.16, 4.05], [7.7, 1.72, 2.27], [5.02, 8.47, 2.03], [10.7, 7.33, 8.26], [5.65, 2.16, 7.81], [5.98, 3.99, 4.42], [0.21, 10.47, 3.09], [5.77, 5.2, 10.07], [3.11, 9.29, 4.91], [7.68, 6.39, 2.05], [5.36, 10.2, 10.01], [10.25, 4.4, 7.05]], "Lu": [[10.68, 7.55, 4.93], [3.05, 5.5, 5.09], [4.14, 6.97, 7.9], [2.02, 1.42, 6.27]], "O": [[10.22, 5.4, 8.83], [2.0, 7.82, 8.37], [2.19, 10.66, 2.67], [2.59, 3.61, 9.55], [4.87, 1.43, 9.62], [7.92, 5.77, 10.57], [6.33, 0.85, 0.89], [4.0, 9.31, 8.75], [10.56, 8.76, 6.86], [0.13, 9.71, 0.98], [6.32, 6.62, 8.53], [9.83, 8.35, 9.85], [0.19, 4.09, 0.43], [3.58, 2.48, 7.42], [4.95, 3.89, 0.7], [5.84, 2.5, 5.78], [5.59, 5.39, 5.94], [8.37, 7.99, 0.91], [6.81, 7.99, 2.94], [6.82, 9.46, 8.65], [8.04, 3.07, 3.86], [9.49, 5.35, 2.95], [8.5, 4.85, 5.91], [2.19, 3.41, 5.02], [3.86, 10.02, 0.78], [1.32, 6.12, 3.92], [3.06, 5.12, 7.3], [7.32, 5.37, 3.8], [0.33, 6.13, 6.54], [7.45, 1.29, 8.22], [8.6, 7.22, 7.87], [8.06, 3.18, 0.87], [9.95, 0.94, 7.21], [9.43, 0.84, 2.33], [0.98, 3.33, 2.61], [9.63, 0.92, 9.82], [4.13, 6.09, 9.82], [5.86, 6.08, 1.4], [3.58, 1.87, 1.39], [3.46, 0.69, 4.94], [2.43, 10.02, 6.77], [7.9, 9.86, 6.23], [9.8, 10.06, 4.73], [4.74, 9.61, 3.68], [5.51, 0.1, 6.67], [5.97, 8.2, 6.48], [6.03, 8.55, 0.19], [4.38, 4.74, 3.54], [5.69, 2.29, 3.17], [3.36, 7.53, 5.79], [1.53, 1.1, 0.44], [1.41, 10.31, 9.09], [6.12, 3.81, 8.7], [1.34, 8.99, 4.24], [9.2, 3.14, 8.48], [0.69, 1.39, 4.47], [0.17, 6.97, 1.06], [8.44, 7.48, 5.12], [3.75, 7.13, 2.39], [1.14, 3.24, 7.43], [2.57, 4.96, 1.41], [7.11, 0.14, 3.7], [10.34, 3.8, 4.84], [9.72, 8.56, 2.8]], "Si": [[2.64, 3.72, 7.96], [0.9, 2.97, 4.16], [2.42, 9.4, 8.28], [8.82, 4.46, 4.24], [2.81, 0.44, 1.32], [6.52, 9.62, 7.03], [9.02, 1.49, 8.44], [9.99, 8.31, 0.96]]}}, "density": {"method": "The volume that VASP's r²SCAN+rVV10 gave after the learned potential's quench.", "known_error": "It was 4% from the measured density (root mean square) in 45 oxide glasses and dense films.", "g_per_cm3": 7.1}, "thermal_conductivity": {"method": "Calculated by the harmonic theory of Allen and Feldman, in r²SCAN+rVV10 without spin, by our plane-wave PAW DFT code. That relaxed the cell's atoms again at its volume, to 0.003 eV/Å, and found its force constants by perturbation theory, at 500 eV and Γ. They were interpolated to 4×4×4 wavevectors, with the long-ranged forces of the Born charges. A mode's diffusivity sums its couplings to the others by the heat flux, and we gave that sum's delta function a Gaussian's standard deviation of 1.2 meV, which is four spacings of the lower half of the modes. The modes have Bose–Einstein statistics, and the structure is frozen at every temperature. Anharmonicity, the long free paths of sound waves, any electrons' heat and a film's interfaces are left out.", "known_error": "It usually reads low, and it failed its check on films. For about 55 bulk oxide glasses at room temperature, it gave a median 0.8 of the measured value, and 0.65 to 1.1 for eight in ten. About a quarter of those were measured as diffusivities, which we multiplied by our own heat capacities. For 19 oxide and nitride films the median was 0.8 too, but that range was 0.5 to 1.6, and it predicted the changes between one laboratory's films no better than assuming none. In–Zn and In–Ga–Zn oxides read 0.45 to 0.75, and no oxide of Hf or Zr could be checked. Other temperatures are nearly unchecked, and the cold values can be much lower still, as Si₃N₄'s was at 100 K.", "at_300_k_w_per_m_k": 0.723, "along_x_y_and_z_at_300_k_w_per_m_k": [0.721, 0.704, 0.745], "by_temperature_w_per_m_k": {"100 K": 0.357, "150 K": 0.49, "200 K": 0.592, "250 K": 0.668, "300 K": 0.723, "400 K": 0.796, "500 K": 0.839, "600 K": 0.865}}, "dielectric_response": {"method": "Perturbation theory in r²SCAN+rVV10 by our DFT code, on a shifted 2×2×2 mesh, with the ions' part from the harmonic modes at Γ. One soft mode can dominate that part in a cell.", "known_error": "These weren't themselves checked against measurements. In 356 oxide cells both constants were a median 2% above those of a method in VASP, whose static constant erred by about 25% against measured oxides. That one was 1.6 to 1.8 times too high for five of nine films with much La or Zr, and only 0.4 to 0.6 of the four highest measured constants, those of Nb₂O₅, SrTa₂O₆, LaLuO₃ and a bismuth borate.", "electronic_dielectric_constant": 3.6, "static_dielectric_constant": 13.4, "mean_born_charges_e": {"Al": 3.02, "Hf": 4.8, "Lu": 3.82, "O": -2.21, "Si": 3.49}}, "run_times": ["r²SCAN+rVV10 relaxation, perturbation theory with a field and Allen–Feldman sums in our DFT code (98 atoms): 637 s on 16 vCPUs (AMD EPYC)."]}